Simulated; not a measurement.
{"formula": "MgZn7O8", "space_group": "P3m1", "property": "point defect", "of": {"defect": "Li on Mg's site"}, "method": {"name": "HSE06 supercell at one k-point, with the atoms held where r²SCAN left them after a search in PBEsol, and corrected for its size", "program": "VASP 6.6.1, with our DFT code for the band gap and the permittivities, and pydefect 0.10.1 for the correction", "known_error": "Only two deep acceptors' levels were checked, which were 0.06 and 0.13 eV deeper than measured; it binds localised holes less deeply than our study in r²SCAN, by up to 2 eV in the widest gaps."}, "notes": ["Charges from +1 to −1 were calculated, in a supercell of 96 atoms whose images lie 10.4 Å apart. There, at one mean-value k-point, away from Γ, VASP relaxed eight defect structures with PBEsol, and then, with r²SCAN, the best at each charge that the defect held. A relaxation stops, often at its first step in the second functional, once it is predicted to gain under 4 meV more in the first or 8 meV in the second, and that gain is counted. One that runs out of steps may have up to 50 meV left. The size correction (after Kumagai and Oba) uses a static permittivity of 8.2 to 9.1 by axis.", "Only the nearest neighbours are listed, so longer bonds may be left out.", "The remaining notes are on the crystal's structure and ground state.", "The gap of an oxide of Zn, Cd, In or tetravalent Sn in r²SCAN is often half the real one."], "caution": "Some of these results are doubtful; see the notes after them.", "values": {"host_band_gap_eV": 2.82, "stable_charges": [0, -1], "further_charges_may_be_stable": true, "transition_levels": [{"charges": "0/-1", "above_valence_band_eV": null, "below_conduction_band_eV": null}]}, "structure": {"cell": {"a": 6.478, "c": 5.199}, "sites": [["Mg", "1a", 0, 0, 0], ["Zn", "1b", "1/3", "2/3", 0.4987], ["Zn", "3d", 0.5007, 0.4993, 0.998], ["Zn", "3d", 0.8332, 0.1668, 0.5005], ["O", "1a", 0, 0, 0.3792], ["O", "1b", "1/3", "2/3", 0.8799], ["O", "3d", 0.5001, 0.4999, 0.3796], ["O", "3d", 0.8342, 0.1658, 0.8809]], "relaxed_in": "r²SCAN", "starting_structure": "a calculated one from the Materials Project"}, "ground_state": {"method": "r²SCAN", "program": "our DFT code", "energy_above_hull_meV_per_atom": 12, "magnetic_order": "none"}, "notes_on_the_results": {"notes": ["VASP then ran HSE06 on three of the defect's structures and on the perfect cell, with the atoms held. Those are the states that were stable in r²SCAN or might become so, and the hybrid hasn't tested any other charge. The valence-band top is the perfect cell's highest level, moved by r²SCAN's step from its k-point to the true top, and the gap of 2.8 eV is HSE06's by our DFT code.", "As the Fermi level rises through the gap, the defect's charge goes from 0 to −1. (0/−1) isn't settled: at a charge of 0, the study in r²SCAN, with self-interaction taken out, traps its hole, and the hybrid binds it less than that study does, and by under 0.6 eV if at all, on a structure from that study. It isn't known whether the defect can turn positive.", "Counting from the valence-band top, the study from r²SCAN's energies, in the same gap, has (0/−1) at 0.58 eV. That study's energy at a charge of 0 isn't plain r²SCAN's, whose self-interaction tends to spread a carrier. The trapped hole's energy is taken from its orbital, as calculated in the same structure without that carrier.", "At a charge of −1, it has 4 O at 1.96 Å, where Mg had 4 O at 1.96 Å.", "With self-interaction taken out, the study in r²SCAN traps a hole 0.58 eV from the valence-band top, at a charge of 0. Methods can differ by half an eV or more on such a carrier, even on one structure.", "These further numbers aren't settled. A state at a charge of 0 isn't counted, since a carrier is bound less than in r²SCAN with its self-interaction taken out. If it is counted, then by HSE06's own states, at 0 and −1, (0/−1) lies 0.26 eV above the valence-band top. At a charge of 0 another structure lies 0.07 eV lower, but there a carrier has a wide orbital, which in so small a cell gains too much by exchange with itself.", "No starting structure put a second hole into the first one's distortion, so a state with two may lie lower than any here, which would deepen its level or add one.", "HSE06 often makes so wide a gap too narrow, by a few tenths of an eV or, in the widest, by over 2 eV, so levels may lie further from one edge or both than is given, and one just inside the true gap may be missed."]}, "run_times": {"this_property": ["Our DFT code, r²SCAN single point (16 atoms, 60 k-points): 10 s on 4 vCPUs (Intel Xeon 6975P-C).", "Our DFT code, HSE06 single point (16 atoms, 60 k-points): 25 s on 16 vCPUs (AMD EPYC).", "Our DFT code, r²SCAN single point with band energies (16 atoms, 150 k-points, bands at 4 k-points): 10 s on 4 vCPUs (AMD EPYC).", "Our DFT code, r²SCAN DFPT Γ-point phonons, permittivity and Born charges with their ground state (16 atoms, 150 k-points, further k-points of its own for the field's response): 1.8 min on 16 vCPUs (Intel Xeon).", "pydefect, finite-size charge corrections, 11 runs: 2 to 5 s each on 4 vCPUs (AMD EPYC), summing to 34 s.", "Its runs, timed or not, include those on the perfect crystal, and the semilocal search for the defect's structures."]}}